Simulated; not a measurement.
{"formula": "KCr2SnO8", "space_group": "P1", "property": "Mössbauer parameters", "of": {"nucleus": "119Sn"}, "method": {"name": "r²SCAN", "program": "dft", "known_error": "In our tests its isomer shifts missed 27 measured ones by 0.12 mm/s on average, and its splittings were typically a quarter off, and too large for tin(II)."}, "notes": ["The parameters are for atoms at rest. Velocities are for the γ ray of 23.87 keV. They are calculated without the U, on the structure and in the magnetic order that r²SCAN+U gave. The splitting has the sign of eQVzz, for the excited level's tabulated quadrupole moment Q of −132 mb (Stone, IAEA, INDC(NDS)-0833, 2021).", "The hyperfine field rests on the calculated magnetic order, leaves out its orbital and dipolar parts, and isn't given as a value. At Sb in Pd₂MnSb it was 15% too large (Phys. Rev. C 13, OSTI 7362589).", "The isomer shift is against CaSnO₃ or SnO₂, from the density at the nucleus by a straight line that is fitted to the measured shifts of 27 sites. How well it ranks similar crystals hasn't been tested.", "Spin–orbit coupling is left out, which can move the gradients at and beside Sn. In our tests it moved some heavy elements' by next to nothing, and Bi's in Bi₂Se₃ by over half.", "The gradients are those of the magnetic state, whose order, uneven filling of the orbitals or slight distortion can give a site a gradient or an asymmetry that the structure's symmetry forbids.", "The remaining notes are on the crystal's structure and ground state.", "r²SCAN+U can choose the wrong magnetic order, or give one to a crystal that really has none.", "With a U, an order of the d orbitals can distort a crystal far more than it really does."], "caution": "The crystal's structure or ground state is in some doubt; see the notes after the results.", "structure": {"cell": {"a": 5.16, "b": 5.247, "c": 7.671, "alpha": 88.41, "beta": 88.91, "gamma": 61.38}, "sites": [["K", "1a", 0, 0, 0], ["Cr", "1a", 0.3282, 0.3424, 0.2663], ["Cr", "1a", 0.6399, 0.6619, 0.7353], ["Sn", "1a", 0.9847, 0.9975, 0.5114], ["O", "1a", 0.0763, 0.6676, 0.333], ["O", "1a", 0.2513, 0.0843, 0.3386], ["O", "1a", 0.2939, 0.7164, 0.6768], ["O", "1a", 0.3239, 0.3473, 0.0594], ["O", "1a", 0.6432, 0.7129, 0.9403], ["O", "1a", 0.6637, 0.9397, 0.6226], ["O", "1a", 0.6649, 0.2687, 0.3281], ["O", "1a", 0.9041, 0.3268, 0.6715]], "relaxed_in": "r²SCAN+U (U = 1 eV on Cr)", "starting_structure": "a calculated one from the Alexandria database"}, "values": {"sites": {"Sn": {"isomer_shift_mm_per_s": 0.18, "quadrupole_splitting_mm_per_s": -0.23, "Vzz_1e21_V_per_m2": 2.61, "asymmetry": 0.69, "Vzz_axis": "towards a neighbouring O", "contact_hyperfine_field_T": null}}}, "ground_state": {"method": "r²SCAN+U", "program": "dft", "energy_above_hull_meV_per_atom": 97, "magnetic_order": "antiferromagnetic"}, "notes_on_the_results": {"notes": ["At Sn the calculation gives a contact hyperfine field of size 6.3 T.", "By Löwdin's projections, Sn's valence shell holds 0.82 s and 1.42 p electrons, of which the p orbital along the axis of Vzz holds 0.47 electrons, and the two across it 0.47 each on average. These counts move charge from anions to cations, so they compare only between sites with like neighbours, and to about 0.03 electron. In our tests an imbalance of under 0.2 electron followed the gradient poorly. In a few test crystals an s electron was worth about +3.6 mm/s of shift, and a p electron −0.4.", "The remaining notes are on the crystal's structure and ground state.", "The crystal's relaxation began in space group P-3 with 12 atoms in the primitive cell, and didn't keep that symmetry.", "The electrons with a U may settle in several states, and this is the lowest that a search found in this cell.", "In our tests on oxides of tetravalent or pentavalent Cr, so narrow a gap in r²SCAN with a U was typically a quarter of HSE06's. So it may be several times too narrow, though the only one that we could set against measurement was too wide."]}, "run_times": {"this_property": ["r²SCAN single point, 3 runs (24 atoms, spin-polarised): from 21 s (32 k-points) to 3.1 min (112 k-points) on 16 vCPUs, summing to 6.4 min.", "r²SCAN single point with electric field gradients (24 atoms, 112 k-points, spin-polarised): 2.0 min on 16 vCPUs (Intel Xeon).", "Together these used 2.2 vCPU-hours."]}}